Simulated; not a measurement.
{"fragment": "CHCHCCCH", "formula": "C5H3", "face": "IrSi(011)", "about": "Part of a network of reactions for the thermal atomic layer deposition of IrSi on itself. The slab was cut from the crystal at rev-vdW-DF2's lattice (a = 5.556, b = 3.295, c = 6.265 Å), and is 7.4 Å thick, with its lowest 50% of atoms held and Si outermost. In rev-vdW-DF2 it had the lowest surface energy, by only 1 to 3%, of 38 endings of 9 low-index faces that aren't polar, each in its smallest cell, at chemical potentials midway between those of the film's equilibria with its two neighbouring solids. In rev-vdW-DF2's tests of this slab with Cl, CO and an adatom, a finer k-mesh than the energies' moved an energy of adsorption by up to 0.03 eV (1.6%), and more held layers by 0.07 eV (4.1%), where the percentages are of those energies' mean size.", "method": "Plane-wave PAW DFT. rev-vdW-DF2 made the structures and vibrations, from starts that learned potentials proposed, and r²SCAN+rVV10, optB88-vdW and RPBE are single points on those structures. optB88-vdW is close kin to rev-vdW-DF2, so their agreement shows little, and RPBE has no dispersion, so it binds large fragments too weakly. A star marks what is adsorbed. Each fragment is alone in its cell on a clean face, where a film that grows is crowded and rough. Energies are electronic, with no zero-point energy unless they say so. The slab is Ir48Si48, with its lowest 48 atoms held, in a cell of 1.57 nm² by 25 Å, with a dipole correction. Its k-mesh is 2×2 shifted for structures and 2×2 shifted for energies, which are extrapolated from a Gaussian smearing of 0.2 eV. Each energy had a search for lower electronic states. rev-vdW-DF2's also tested for a magnet, and the other methods have spin only where it found one. Free molecules and solids were relaxed in rev-vdW-DF2 too, in cells and meshes of their own, and each method has one cutoff for them and the slab. Atoms count as bonded within 1.22 times the sum of their covalent radii plus 0.1 Å, and hollows of different stacking aren't told apart. Wavenumbers are with the slab held still, so by the reduced mass the stretch of a bond to one of its atoms is too low, by up to about half where that atom is much the lighter.", "search": "The learned potential PET-MAD relaxed 112 starts, which were made by docking it at random sites. It then tried 96 changes to the lowest. Another learned potential relaxed 144 more starts. DFT relaxed 5 of the proposed structures.", "known_errors": ["Against 9 binding energies of H, O and small molecules on Ru, Rh and Ir, derived from measurements, the mean absolute error was 0.33 eV (29% of the mean size) in rev-vdW-DF2, 0.49 (43%) in r²SCAN+rVV10, 0.33 (29%) in optB88-vdW and 0.29 (25%) in RPBE. In rev-vdW-DF2, all of them were too strong. RPBE's error is mostly that of NH₃ and two alkanes, which it binds too weakly or not at all. In rev-vdW-DF2, 7 differences between them of over 0.2 eV (0.61 on average) were 25% off, and 100% had the right sign. So rev-vdW-DF2 missed our pass mark (0.2 eV and 25%, with differences under 50% off and 85% right in sign). Trends between faces are barely tested. No measured case had a halogen, a precursor or a large ligand, or was on Mo or a compound.", "A random 75 early fragments were searched again, about three times as hard and from another seed. In rev-vdW-DF2 that found a state over 0.1 eV lower (3% of a mean formation energy) in 6 of them, by at most 0.8 eV. The larger ones among them had had about 50 to 65 starts on PET-MAD, where later ones have 112."], "first_starts_that_became_something_else_on_PET-MAD": {"cyclo[CCCHCHCH]*": 3, "cyclo[C(CCH)CHCH]*": 2, "CHCHCCHC*": 1, "CHCCCCH* + H*": 1}, "formation_energy_eV": {"reaction": "5 CH4(g) → CHCHCCCH* + 8.5 H2(g)", "rev-vdW-DF2": 6.21, "r²SCAN+rVV10": 6.74, "optB88-vdW": 6.26, "RPBE": 7.7, "range": "1.49 eV, 22% of their mean size (0.53 eV without RPBE)", "signs": "agree"}, "in_rev-vdW-DF2": {"bonded": "C to 1 Si (×2); C to 1 Ir and 1 Si; C to 2 Ir", "bonds_to_the_slab_Å": {"C1–Si(s)": [1.84], "C3–Ir(s)": [2.12], "C3–Si(s)": [2.37], "C4–Ir(s)": [2.07, 2.47], "C7–Si(s)": [1.84]}, "own_bonds_Å": {"C1–H2": 1.09, "C1–C3": 1.34, "C3–C4": 1.4, "C4–C5": 1.43, "C5–H6": 1.1, "C5–C7": 1.36, "C7–H8": 1.09}, "bader_charge_e": -1.62, "bader_charges_e": {"C1": -0.68, "H2": 0.07, "C3": -0.26, "C4": -0.13, "C5": 0.01, "H6": 0.04, "C7": -0.71, "H8": 0.05}, "work_function_eV": {"clean": 4.95, "with_it": 4.74}, "d_band_centre_of_the_bonded_atoms_when_clean_eV": -2.11, "largest_move_of_a_slab_atom_Å": 0.27, "poses_and_their_eV_above_it_on_the_structures_mesh": [["C to 1 Si (×2); C to 1 Ir and 1 Si; C to 2 Ir", 0.0], ["C to 1 Si (×2); C to 1 Ir (×2)", 0.48], ["C to 1 Ir and 1 Si; C to 1 Ir (×2); C to 1 Si", 0.49], ["C to 1 Ir and 1 Si; C to 1 Ir (×2); C to 1 Si", 0.56], ["C to 1 Ir and 1 Si; C to 1 Ir (×2); C to 1 Si", 0.68]], "structure_Å": "C1 0.00 0.00 1.75; H2 0.13 0.64 2.62; C3 -1.18 -0.40 1.23; C4 -2.57 -0.33 1.18; C5 -3.43 -0.94 2.15; H6 -2.96 -1.30 3.08; C7 -4.77 -1.09 1.92; H8 -5.42 -1.56 2.65; Si(s) 0.96 -0.25 0.20; Ir(s) -1.26 -1.44 -0.61; Ir(s) -3.21 0.49 -0.62; Si(s) -5.26 -0.67 0.19"}, "run_times": ["a search for a fragment's poses with the learned potential PET-MAD (104 atoms): 774 s on 16 vCPUs (Intel Xeon).", "relaxations with a learned potential, and not DFT (104 atoms): 13 s on one shared H100.", "rev-vdW-DF2 relaxation of a slab, 6 runs (96 to 104 atoms): 55 to 305 s each on 16 vCPUs (AMD EPYC, Intel Xeon).", "rev-vdW-DF2 single point on a slab, with a search for lower electronic states, 3 runs (96 to 104 atoms): 29 to 429 s each on 16 vCPUs (AMD EPYC, Intel Xeon).", "r²SCAN+rVV10 single point on a slab, with a search for lower electronic states, 2 runs (96 to 104 atoms): 116 to 319 s each on 16 vCPUs (AMD EPYC, Intel Xeon).", "optB88-vdW single point on a slab, with a search for lower electronic states, 2 runs (96 to 104 atoms): 31 to 47 s each on 16 vCPUs (AMD EPYC).", "RPBE single point on a slab, with a search for lower electronic states, 2 runs (96 to 104 atoms): 21 to 30 s each on 16 vCPUs (AMD EPYC).", "rev-vdW-DF2 force constants of an adsorbate by finite differences in the DFT code, 2 runs (104 atoms): 1,221 to 1,835 s each on 16 vCPUs (Intel Xeon)."]}